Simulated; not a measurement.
{"formula": "KPtAgH6", "space_group": "P312", "property": "orbital make-up of the electronic states", "method": {"name": "r²SCAN, with Löwdin's projections of the states", "program": "our DFT code", "known_error": "In our tests on 61 crystals, our DFT code and VASP agreed within 0.05 eV on a centre and 1 point on a share nine times in ten, but another choice of orbitals often changes a share by 10 to 60% of itself, and typically moves a centre by 0.1 eV, or by 0.3 for an early metal's d and 0.7 for a metal's p."}, "notes": ["Our DFT code projects the states on free atoms' orbitals, made orthogonal by Löwdin's method, and our own script averages over energy, so counts and shares are approximate.", "A shell's centre is the mean energy of the middle 80% of its filled states, over all its element's atoms, and its marks are the means around their 10% and 90% points. Its count includes its share of the bonds, so a formally empty shell has one too.", "Energies are from the valence-band top, and states are counted down to −12 eV, or −17 for K 3p. A shell may have gaps between its marks, so its centre is a mean and needn't be a level. Weight in a distant band can pull a mark far out, and the centre too.", "The shares of the highest filled and the lowest empty state are means over any states that are degenerate with them. Those within 0.3 eV can differ, since a flatter band nearby can outweigh that state.", "These states are calculated without spin–orbit coupling, which would split Pt 5d.", "The remaining notes are on the crystal's structure and ground state.", "The gap in r²SCAN is typically 20 to 30% too narrow, by our tests."], "caution": "Some of these results are doubtful; see the notes after them.", "values": {"filled_shells": {"K 3p": {"electrons_per_atom": 6.0, "centre_eV": -13.45, "lower_mark_eV": -13.5, "upper_mark_eV": -13.4}, "Pt 5d": {"electrons_per_atom": 8.8, "centre_eV": -3.52, "lower_mark_eV": -6.2, "upper_mark_eV": -1.8}, "Ag 4d": {"electrons_per_atom": 9.9, "centre_eV": -2.97, "lower_mark_eV": -4.4, "upper_mark_eV": -1.2}, "H 1s": {"electrons_per_atom": 1.3, "centre_eV": -3.71, "lower_mark_eV": -6.9, "upper_mark_eV": -0.7}}, "shares_within_0.3_eV_of_the_valence_band_top_percent": {"H 1s": 63, "Ag 4d": 30, "Pt 5d": 3, "the rest": 4}, "shares_within_0.3_eV_of_the_conduction_band_bottom_percent": {"H 1s": 38, "Pt 5d": 18, "Ag 4d": 1, "the rest": 44}, "shares_of_the_highest_filled_state_percent": {"H 1s": 66, "Ag 4d": 29, "Pt 5d": 2, "the rest": 3}, "shares_of_the_lowest_empty_state_percent": {"H 1s": 41, "Pt 5d": 19, "the rest": 40}}, "structure": {"cell": {"a": 5.047, "c": 5.409}, "sites": [["K", "1a", 0, 0, 0], ["Pt", "1d", "1/3", "2/3", 0.5], ["Ag", "1f", "2/3", "1/3", 0.5], ["H", "6l", 0.0627, 0.4072, 0.3221]], "relaxed_in": "r²SCAN", "starting_structure": "a calculated one from the Alexandria database"}, "ground_state": {"method": "r²SCAN", "program": "our DFT code", "energy_above_hull_meV_per_atom": 49, "magnetic_order": "none"}, "notes_on_the_results": {"notes": ["The highest energy at which K 3p holds most of the states is −13.39 eV, and the next band begins 5.60 eV above that.", "The rest of the states lies in shells that aren't named, such as most elements' outer s, or in no orbital, as between the atoms. At the conduction-band bottom it is so large that the named shells are a poor description. Most metals' empty p shells aren't projected on, so their neighbours' counts and shares take in part of that weight."]}, "run_times": {"this_property": ["Our DFT code, r²SCAN single point with density of states (9 atoms, 180 k-points, 1,690-point k-mesh for the density of states): 9 s on 16 vCPUs (Intel Xeon)."]}}